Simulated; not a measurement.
{"formula": "EuCuSF", "space_group": "P4/nmm", "property": "magnetocrystalline anisotropy and orbital moments", "method": {"name": "r²SCAN with spin–orbit coupling, by second variation with a local stand-in for r²SCAN's exchange–correlation kernel in the spins' response, and then self-consistently", "program": "dft", "known_error": "On insulators of Gd and Eu in our tests, the results that passed our checks missed the measured anisotropy by up to 0.4 meV for each such atom."}, "notes": ["These values belong to the calculated collinear order, which may well not be the real one, and another order would have others.", "The finest k-mesh has 1,024 points, with 81 empty bands and a smearing of 0.05 eV.", "The remaining notes are on the crystal's structure and ground state.", "r²SCAN can make the volume of a compound of divalent Eu 5% too small.", "r²SCAN puts europium's filled 4f states too high, so the real gap may be much wider than r²SCAN's.", "r²SCAN can choose the wrong magnetic order, or give one to a crystal that really has none."], "caution": "Some of these results are doubtful; see the notes after them.", "values": {}, "structure": {"origin_choice": 2, "cell": {"a": 3.897, "c": 8.602}, "sites": [["Eu", "2c", 0.25, 0.25, 0.3249], ["Cu", "2a", 0.75, 0.25, 0], ["S", "2c", 0.25, 0.25, 0.8359], ["F", "2b", 0.75, 0.25, 0.5]], "relaxed_in": "r²SCAN", "starting_structure": "a calculated one from the Materials Project"}, "ground_state": {"method": "r²SCAN", "program": "dft", "energy_above_hull_meV_per_atom": 61, "magnetic_order": "ferromagnetic", "kind_of_order_is_decided_in_this_method": false}, "notes_on_the_results": {"notes": ["None of the figures below is given as a value, since it is an oxide, a chalcogenide or a halide of Eu with under 0.5 eV of gap in r²SCAN, which is often false, as semilocal functionals put Eu's filled f levels too high, and then spoils the anisotropy.", "Spin–orbit coupling is added to the collinear state by second variation, and then self-consistently. In r²SCAN the spin moments within atomic spheres are Eu 6.72 μB. The net spin moment gives μ₀M = 1.25 T. Without spin–orbit coupling, and on a rough k-mesh, the gap is about 0.4 eV. With the coupling, the narrowest in the self-consistent runs is 0.12 eV.", "The spins come out lying in the plane at right angles to c. Along c they cost 0.085 meV per magnetic atom more, so K = −0.209 MJ/m³, to within about 0.012 from the k-points and their smearing. Within the plane, a is easier than [110] by 0.028 meV per magnetic atom.", "Orbital moments within atomic spheres, in second variation, with the spins along c and then along a, and positive where parallel to the atom's spin: Eu −0.039 and −0.038 μB.", "The remaining notes are on the crystal's structure and ground state.", "Going by its formulas, the lowest mixture of competing phases holds more trivalent Eu than the crystal does. r²SCAN binds that ion too weakly, and so puts the crystal too low against that mixture.", "The magnetic order is undecided, since the lowest states are too close to rank with confidence.", "The gap depends on the order: in r²SCAN and on the same k-points, another state, with opposed spins and no net moment, has a gap that is 0.15 eV wider."]}, "run_times": {"this_property": ["r²SCAN single point with force-theorem magnetic anisotropy, 2 runs (8 atoms, 128 k-points, spin-polarised): 35 s and 69 s (1,024-point k-mesh for the non-self-consistent bands) on 4 vCPUs (AMD EPYC).", "pymatgen, Ewald sums of magnetic dipoles: 1 s on 4 vCPUs (Intel Xeon).", "r²SCAN+SOC single point, 2 runs (8 atoms, 1,024 k-points): 2.6 to 5.3 min each on 16 vCPUs (AMD EPYC).", "Together these used 2.2 vCPU-hours."]}}